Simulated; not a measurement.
{"formula": "Ba3ZnON2", "space_group": "P4/mmm", "property": "point defect", "of": {"defect": "O on N's site"}, "method": {"name": "HSE06 supercell at one k-point, with the atoms held where r²SCAN left them after a search in PBEsol, and corrected for its size", "program": "VASP 6.6.1, with our DFT code for the band gap and the permittivities, and pydefect 0.10.1 for the correction"}, "notes": ["Charges from +1 to −1 were calculated, in a supercell of 56 atoms whose images lie 11.6 Å apart. There, at one mean-value k-point, away from Γ, VASP relaxed nine defect structures with PBEsol, and then, with r²SCAN, the best at each charge that the defect held. A relaxation stops, often at its first step in the second functional, once it is predicted to gain under 4 meV more in the first or 8 meV in the second, and that gain is counted. One that runs out of steps may have up to 50 meV left. The size correction (after Kumagai and Oba) uses a static permittivity of 53 to 56 by axis.", "Only the nearest neighbours are listed, so longer bonds may be left out.", "A shallow level's depth isn't the hybrid's own, since the model takes its mass and permittivity from the study in r²SCAN."], "caution": "Some of these results are doubtful; see the notes after them.", "structure": {"cell": {"a": 4.107, "c": 9.167}, "sites": [["Ba", "1a", 0, 0, 0], ["Ba", "2h", 0.5, 0.5, 0.2818], ["Zn", "1b", 0, 0, 0.5], ["O", "1c", 0.5, 0.5, 0], ["N", "2g", 0, 0, 0.3011]], "relaxed_in": "r²SCAN", "starting_structure": "a calculated one from the Materials Project"}, "values": {"host_band_gap_eV": 1.29, "stable_charges": [1, 0], "further_charges_may_be_stable": true, "transition_levels": [{"charges": "+1/0", "above_valence_band_eV": 1.29, "below_conduction_band_eV": 0.0, "kind": "shallow donor"}]}, "ground_state": {"method": "r²SCAN", "program": "our DFT code", "energy_above_hull_meV_per_atom": 9, "magnetic_order": "none"}, "notes_on_the_results": {"notes": ["VASP then ran HSE06 on two of the defect's structures and on the perfect cell, with the atoms held. Those are the states that were stable in r²SCAN or might become so, and the hybrid hasn't tested any other charge. The valence-band top is the perfect cell's highest level, moved by r²SCAN's step from its k-point to the true top, and the gap of 1.3 eV is HSE06's by our DFT code.", "As the Fermi level rises through the gap, the defect's charge goes from +1 to 0. (+1/0) is shallow: no deeper state of its electron was found, and a hydrogen-like model with a calculated band mass of 0.57 free-electron masses binds it by under 0.01 eV. No negative state was found to be stable in the gap.", "Counting from the valence-band top, the study from r²SCAN's energies, in the same gap, has (+1/0) shallow, under 0.01 eV from the conduction-band bottom by a hydrogen-like model.", "At a charge of +1, it has 1 Zn at 1.82 Å, where N had 1 Zn at 1.82 Å.", "In HSE06 some of the charge is in a band at a charge of 0, so that state is left out.", "At a charge of −1 the extra electrons spread widely from each of the search's usual starting structures that settled in PBEsol, whose conduction band lies too low. So three distorted starting structures were relaxed again at a k-point where that band lies 0.27 eV higher. None gave a settled structure with those electrons localised in the gap. A DX centre isn't ruled out.", "These further numbers aren't settled. A state at a charge of 0 isn't counted, since some of the charge is in a band. If it is counted, then by HSE06's own states, at +1 and 0, (+1/0) lies 0.17 eV inside the conduction band. The energy of so spread an electron depends on the cell. At its one k-point, the perfect crystal's lowest empty level lies 0.33 eV above the conduction-band bottom, and the electron gains up to 0.11 eV by exchange with itself.", "The remaining notes are on the crystal's structure and ground state.", "At its size, the gap in r²SCAN is typically 20 to 40% too narrow, by our tests, and can be under half the real one."], "on_the_method": {"known_error": "This sort of defect wasn't checked systematically, but donors' levels deeper than 0.1 eV were 0.3 eV from measured ones on average, and anion vacancies' 0.5 eV."}}, "run_times": {"this_property": ["Our DFT code, r²SCAN single point (7 atoms, 64 k-points): 7 s on 4 vCPUs (Intel Xeon).", "Our DFT code, HSE06 single point with band energies (7 atoms, 147 k-points, bands at 2 k-points): 57 s on 16 vCPUs (Intel Xeon).", "Our DFT code, r²SCAN single point with band energies (7 atoms, 128 k-points, bands at 4 k-points): 9 s on 4 vCPUs (Intel Xeon).", "Our DFT code, r²SCAN DFPT Γ-point phonons, permittivity and Born charges with their ground state (7 atoms, 256 k-points, further k-points of its own for the field's response): 50 s on 16 vCPUs (AMD EPYC).", "Our DFT code, r²SCAN DFPT Γ-point phonons with their ground state (7 atoms, 968 k-points): 51 s on 16 vCPUs (AMD EPYC).", "pydefect, finite-size charge corrections, 9 runs: 1 to 3 s each on 4 vCPUs, summing to 18 s.", "Its runs, timed or not, include those on the perfect crystal, and the semilocal search for the defect's structures."]}}